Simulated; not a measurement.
{"formula": "K3SmAs2S8", "space_group": "C2/c", "property": "effective masses", "method": {"name": "r²SCAN+rVV10 without spin–orbit coupling or phonons, as the bare bands' conductivity masses, averaged over each edge's carriers at 300 K", "program": "Our DFT code and BoltzTraP2 26.3.1", "known_error": "We have no test with 4f electrons in the core, and in our tests against HSE06 with spin–orbit coupling, r²SCAN's mean masses were 8% off for the electrons of 12 semiconductors and 13% off for the holes of nine, which were mostly too light."}, "notes": ["A carrier's mass is the harmonic mean over directions.", "The distance to the next band is the least at one k-point, among the states within 0.1 eV of the edge.", "Real 4f levels, which are left out, can lie within the gap, and then take the place of a band edge.", "Coordinates of k are in the reciprocal axes of the conventional cell.", "The remaining notes are on the crystal's structure and ground state.", "Sm is calculated as trivalent, with its 4f electrons held in the core, so their moment and levels are left out. Its PAW file is pslibrary's, regenerated with an added f projector that was set by agreement with VASP.", "Sm's empty 4f level may really lie below the conduction band, and narrow the gap.", "The gap in r²SCAN+rVV10 is typically 20 to 30% too narrow, by our tests."], "structure": {"cell": {"a": 10.365, "b": 18.595, "c": 8.753, "beta": 116.46}, "sites": [["K", "4a", 0, 0, 0], ["K", "4e", 0, 0.2362, 0.25], ["K", "4e", 0, 0.4957, 0.25], ["Sm", "4e", 0, 0.7435, 0.25], ["As", "8f", 0.219, 0.3785, 0.1047], ["S", "8f", 0.0118, 0.3576, 0.5161], ["S", "8f", 0.1833, 0.1755, 0.6488], ["S", "8f", 0.2005, 0.1714, 0.0618], ["S", "8f", 0.2456, 0.0085, 0.872]], "relaxed_in": "r²SCAN+rVV10", "starting_structure": "a measured one from the Crystallography Open Database"}, "values": {"electron_mass_mₑ": 1.0, "electron_masses_by_direction_mₑ": {"at 8° from [101]": 0.82, "at 3° from [10−1]": 1.0, "along b": 1.4}, "electron_density_of_states_mass_mₑ": 0.94, "effective_density_of_conduction_states_at_300_K_per_cm3": 2.3e+19, "conduction_bottom_at": "Γ", "distance_to_the_next_conduction_band_eV": 0.35, "hole_mass_mₑ": 1.4, "hole_masses_by_direction_mₑ": {"at 9° from the normal to the bc plane": 0.97, "along b": 1.0, "at 9° from c": 4.8}, "hole_density_of_states_mass_mₑ": 1.5, "effective_density_of_valence_states_at_300_K_per_cm3": 4.7e+19, "valence_top_at": "zone-boundary point k = (0, 1, 0)", "distance_to_the_next_valence_band_eV": 0.15}, "ground_state": {"method": "r²SCAN+rVV10", "program": "our DFT code", "energy_above_hull_meV_per_atom": 0, "magnetic_order_without_4f_moments": "none"}, "run_times": {"this_property": ["Our DFT code, r²SCAN+rVV10 single point with band energies, 5 runs (28 atoms, 16 k-points): from 17 s (bands at 27 k-points) to 67 s (bands at 320 k-points) on 16 vCPUs (AMD EPYC), summing to 4.0 min.", "BoltzTraP2, band interpolation and Boltzmann transport (28 atoms, 8 bands, 418 irreducible k-points): 3 s on 4 vCPUs (Intel Xeon).", "Together these used 64 vCPU-minutes."]}}